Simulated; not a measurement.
{"formula": "Ta5W4Cr", "space_group": "P4/mmm", "property": "orbital make-up of the electronic states", "method": {"name": "r²SCAN, with Löwdin's projections of the states", "program": "our DFT code", "known_error": "In our tests on 61 crystals, our DFT code and VASP agreed within 0.05 eV on a centre and 1 point on a share nine times in ten, but another choice of orbitals often changes a share by 10 to 60% of itself, and typically moves a centre by 0.1 eV, or by 0.3 for an early metal's d and 0.7 for a metal's p."}, "notes": ["Our DFT code projects the states on free atoms' orbitals, made orthogonal by Löwdin's method, and our own script averages over energy, so counts and shares are approximate.", "A shell's centre is the mean energy of the middle 80% of its filled states, over all its element's atoms, and its marks are the means around their 10% and 90% points. Its count includes its share of the bonds, so a formally empty shell has one too.", "Energies are from the Fermi level, and states are counted down to −17 eV. A shell may have gaps between its marks, so its centre is a mean and needn't be a level. Weight in a distant band can pull a mark far out, and the centre too.", "Densities of states are of both spins, and are converged to about 5%, except beside narrow peaks and in dips. Those at the Fermi level are averaged over about 0.1 eV, so beside a steep edge they take in its tail.", "The rest of the states lies in shells that aren't named, such as most elements' outer s, or in no orbital, as between the atoms. Most metals' empty p shells aren't projected on, so their neighbours' counts and shares take in part of that weight.", "These states are calculated without spin–orbit coupling, which would split Ta 5d and W 5d.", "The remaining notes are on the crystal's structure and ground state.", "r²SCAN puts the magnetic metals Cr, Fe and Co too low in energy beside many of their compounds, so one that has been made can seem unstable, most of all where that element is among its competing phases.", "r²SCAN can give a metal moments that are too large, or that the real one lacks, and can choose the wrong order."], "caution": "The crystal's structure or ground state is in some doubt; see the notes after the results.", "structure": {"cell": {"a": 3.205, "c": 16.025}, "sites": [["Ta", "1a", 0, 0, 0], ["Ta", "2g", 0, 0, 0.2029], ["Ta", "2g", 0, 0, 0.4051], ["W", "2h", 0.5, 0.5, 0.1013], ["W", "2h", 0.5, 0.5, 0.3042], ["Cr", "1d", 0.5, 0.5, 0.5]], "relaxed_in": "r²SCAN", "starting_structure": "a calculated one from the Alexandria database"}, "values": {"filled_shells": {"Ta 5d": {"electrons_per_atom": 4.0, "centre_eV": -2.14, "lower_mark_eV": -4.3, "upper_mark_eV": -0.5}, "W 5d": {"electrons_per_atom": 5.0, "centre_eV": -2.06, "lower_mark_eV": -4.2, "upper_mark_eV": -0.5}, "Cr 3d": {"electrons_per_atom": 5.1, "centre_eV": -1.45, "lower_mark_eV": -3.3, "upper_mark_eV": -0.3}}, "states_at_the_fermi_level_per_eV_per_atom": 0.75, "mean_states_per_eV_per_atom_in_ranges_from_the_fermi_level": {"−1.5 to 0 eV": 1.32, "−0.3 to 0 eV": 0.95, "0 to 0.3 eV": 0.59, "0 to 1.5 eV": 0.42}, "shares_at_the_fermi_level_percent": {"W 5d": 38, "Ta 5d": 32, "Cr 3d": 15, "the rest": 16}, "states_at_the_fermi_level_per_eV_per_atom_of_its_element": {"Ta 5d": 0.48, "W 5d": 0.71, "Cr 3d": 1.12}}, "ground_state": {"method": "r²SCAN", "program": "our DFT code", "energy_above_hull_meV_per_atom": 39, "magnetic_order": "ferromagnetic", "kind_of_order_is_decided_in_this_method": false}, "notes_on_the_results": {"notes": ["Within 1.5 eV of the Fermi level the density of states, per eV and atom and averaged over about 0.1 eV, is highest (1.70) at −0.75 eV. It stays above half of that from −2.33 to −0.08 eV, which reaches beyond those 1.5 eV. Within 1.5 eV of the Fermi level it is lowest (0.32) at +1.30 eV.", "The remaining notes are on the crystal's structure and ground state.", "The magnetic order is undecided, since the lowest states are too close to rank with confidence."]}, "run_times": {"this_property": ["Our DFT code, r²SCAN single point with density of states (10 atoms, 363 k-points, 1,600-point k-mesh for the density of states, spin-polarised): 39 s on 16 vCPUs (AMD EPYC)."]}}